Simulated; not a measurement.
{"formula": "BaRuGa3", "space_group": "Pm-3m", "property": "optical response and colour of a metal", "method": {"name": "r²SCAN", "program": "dft", "known_error": "In our tests on 21 metals, its reflectance near 633 nm missed the measured one by 4 percentage points in the median, but by 19 to 28 in copper, TiN and AuAl₂, and in an earlier test by 38 in VN."}, "notes": ["The spectrum is that of independent particles, without local fields or spin–orbit coupling. The free electrons' damping isn't calculated, but taken as 0.1 eV. The transitions between bands are smeared by 0.1 eV, and their lifetimes, which would smooth peaks and dips, are left out.", "A reflectance is a flat surface's at normal incidence, and the colour is that of its mirror reflection in daylight. They and ε are means over polarisations. The film is free-standing and has that mean ε, and the sunlight is AM1.5G. The sphere is far smaller than the wavelength, and a value for a range is a mean over photon energy.", "The lowest plasmon is taken as the first energy at which ε₁ rises through zero with an ε₂ under 2, or under 5 if that zero is sharp. The strongest peak of energy loss can lie far higher. Over 8 eV ε₁ often grazes zero, so the plasmon can be many eV wide, and another zero could have counted. Its energy hasn't been tested against measurement."], "structure": {"cell": {"a": 4.833}, "sites": [["Ba", "1a", 0, 0, 0], ["Ru", "1b", 0.5, 0.5, 0.5], ["Ga", "3c", 0, 0.5, 0.5]], "relaxed_in": "r²SCAN", "starting_structure": "a calculated one from the Alexandria database"}, "values": {"unscreened_plasma_energy_of_free_electrons_eV": 2.9, "lowest_plasmon_eV": 12.47, "interband_onset_eV": 0.5, "reflectance_percent": {"450 nm": 43, "550 nm": 43, "633 nm": 43, "650 nm": 42}, "permittivity_at_633_nm": {"ε1": 13, "ε2": 14}, "interband_ε2": {"0.5 eV": 0.98, "0.75 eV": 4.3, "1 eV": 8.6, "1.25 eV": 11, "1.5 eV": 10, "2 eV": 14, "3 eV": 18, "5 eV": 6.7}, "colour_CIELAB": {"L*": 72, "a*": 0, "b*": -1, "C*": 1}, "sunlight_absorbed_by_an_opaque_piece_percent": 58, "daylight_through_a_10_nm_film_percent": 28, "absorption_of_a_small_sphere_in_water_um2_per_um3": {"400 to 700 nm": 9.6, "700 to 1350 nm": 3.9}, "mean_interband_ε2_from_800_to_2500_nm": 7.4}, "ground_state": {"method": "r²SCAN", "program": "dft", "energy_above_hull_meV_per_atom": 0, "magnetic_order": "none"}, "notes_on_the_results": {"notes": ["The mean ε₁ first rises through zero at 0.61 eV, but with an ε₂ of 5.6 that is too damped to count as a plasmon. The lowest zero that is sharp, or has little loss, is the plasmon at 12.47 eV.", "Up to 8 eV, the mean ε₂ of the transitions between bands has local peaks of 18 at 3.1 eV, 19 at 4.1 eV and 5.4 at 7.2 eV. It first reaches 1 at 0.50 eV. A clear window, in which it stays under 1 just above the plasmon, is looked for only where the plasmon lies under 5 eV.", "Between 0.5 and 5 eV, a small sphere of it in water absorbs with its most prominent peak at 0.58 eV, where its cross-section for each volume is 10 μm² per μm³ and ε is −2.8 + 5.8i. By 5 eV that cross-section has risen further, to 75. The sphere's plasmon needs ε₁ near −3.5 and a small ε₂."]}, "run_times": {"this_property": ["r²SCAN single point with independent-particle optics (5 atoms, 9×9×9 k-mesh, 43 empty bands): 2.6 min on 4 vCPUs (AMD EPYC)."]}}